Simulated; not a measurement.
{"formula": "SrCaTi2O6", "space_group": "Cmcm", "property": "elastic stiffness", "method": {"name": "r²SCAN, from the stresses under strains of about 1% with the atoms relaxed, at 0 K", "program": "dft", "known_error": "In our tests of r²SCAN on semiconductors and insulators without moments, the bulk modulus was typically 6% from the measured one (167 crystals), and the shear modulus 4%, mostly too high (57)."}, "notes": ["The constants are the independent ones, in Voigt's notation, with x along a and y in the plane of a and b.", "The first three moduli are a polycrystal's, as Hill's means of Reuss's and Voigt's bounds, and they give the sound speeds and the Debye temperature. The hydrostatic bulk modulus is a single crystal's, in the limit of zero pressure. The minimum conductivity is Cahill's estimate of what vibrations alone would carry in the same solid fully disordered, at high temperature, and isn't the crystal's.", "An elastically stable crystal can still have unstable vibrations.", "The remaining notes are on the crystal's structure and ground state.", "The gap in r²SCAN is typically 20 to 30% too narrow, by our tests."], "values": {"bulk_modulus_GPa": 189, "shear_modulus_GPa": 110, "young_modulus_GPa": 276, "poisson_ratio": 0.26, "elastically_stable": true, "elastic_constants_GPa": {"C11": 326, "C12": 117, "C13": 96.9, "C22": 329, "C23": 148, "C33": 325, "C44": 117, "C55": 117, "C66": 112}, "density_g_per_cm3": 4.59, "hydrostatic_bulk_modulus_GPa": 188, "bulk_modulus_bounds_GPa": [188, 189], "shear_modulus_bounds_GPa": [109, 110], "universal_anisotropy_index": 0.07, "bulk_over_shear_modulus": 1.72, "young_moduli_along_x_y_z_GPa": [277, 244, 251], "linear_compressibilities_along_x_y_z_per_TPa": [1.99, 1.53, 1.79], "longitudinal_sound_speed_km_per_s": 8.54, "transverse_sound_speed_km_per_s": 4.89, "mean_sound_speed_km_per_s": 5.43, "debye_temperature_K": 715, "minimum_lattice_thermal_conductivity_W_per_m_K": 2.0}, "structure": {"cell": {"a": 7.717, "b": 7.737, "c": 7.742}, "sites": [["Sr", "4c", 0, 0.0093, 0.25], ["Ca", "4c", 0, 0.5115, 0.25], ["Ti", "8d", 0.25, 0.25, 0], ["O", "8e", 0.2229, 0, 0], ["O", "8f", 0, 0.2815, 0.0389], ["O", "8g", 0.2105, 0.7424, 0.25]], "relaxed_in": "r²SCAN", "starting_structure": "a calculated one from the Materials Project"}, "ground_state": {"method": "r²SCAN", "program": "dft", "energy_above_hull_meV_per_atom": 15, "magnetic_order": "none"}, "run_times": {"this_property": ["r²SCAN relaxation in a fixed cell for the elastic constants, 7 runs (20 atoms, 96 k-points): from 12 s (1 step) to 75 s (8 steps) on 4 vCPUs, summing to 5.5 min."]}}